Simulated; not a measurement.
{"formula": "CoNb2O6", "space_group": "Pbcn", "property": "lattice thermal conductivity", "of": {"temperature_K": 300}, "method": {"name": "the phonons' Boltzmann equation with three-phonon, four-phonon and isotope scattering but none by spins, and wave-like tunnelling between branches, on forces from r²SCAN+U", "program": "The DFT code, phono3py 4.13 and FourPhonon 1.3, with our own scripts for the force constants", "known_error": "In our test of r²SCAN near 300 K on 44 crystals that are bonded in three dimensions, it lay typically 13% above single crystals' measured values and 50% above polycrystals', and one in ten was off by a factor of 2. None of those was a metal or a magnet, or held hydrogen."}, "notes": ["The conductivity is a mean over directions, for the perfect lattice as it is at 0 K, whether or not that survives to this temperature.", "The force constants were fitted to the forces in 40 randomly displaced supercells, with Born charges found by perturbation theory with PBEsol+U, on the crystal as relaxed in that, with a U of 3.32 eV on Co.", "The forces are those of the ferromagnetic state that was calculated, at 0 K. Heat that the spins carry is left out, and so is their scattering of phonons. That scattering would lower the lattice's part, above all where the spins are disordered. In our test at 300 K, MnF₂, MnO and MnTe, and NiO and Fe₂O₃ with a U, came out at 0.7 to 1.4 times their measured conductivities, but Cr₂O₃ at 3.4 times.", "The strongest bonds set the cubic forces' share, which says little of a loosely held atom.", "The carriers' medians are weighted by the heat that each mode carries, and that of the free path needn't be the product of the other two. These medians follow whichever modes still carry the heat, so more scattering can raise them.", "Branches are counted from the lowest at each wavevector.", "The phonons' mesh has 147 wavevectors, and a listed mode's share of the heat is that of all its equivalent wavevectors together. The modes nearest Γ also stand for the longer waves that the mesh misses, so their shares, and those of the lowest frequencies, depend on the mesh.", "Tunnelling between branches is in the conductivity, and is left out of the shares of the heat and of the medians.", "An element's sites are numbered in the order in which the structure lists them.", "The heat capacity and the diffusivity too are the vibrations' alone.", "Wavevectors q are in the reciprocal axes of the conventional cell.", "The remaining notes are on the crystal's structure and ground state.", "In our tests on oxides, the gap in r²SCAN with a U missed measured ones by 0.5 eV on average, and was about as often too wide as too narrow.", "r²SCAN+U can choose the wrong magnetic order, or give one to a crystal that really has none."], "caution": "Some of these results are doubtful; see the notes after them.", "structure": {"cell": {"a": 14.157, "b": 5.744, "c": 5.046}, "sites": [["Co", "4c", 0, 0.1588, 0.25], ["Nb", "8d", 0.1598, 0.3188, 0.7482], ["O", "8d", 0.0789, 0.1188, 0.907], ["O", "8d", 0.0958, 0.3947, 0.425], ["O", "8d", 0.2445, 0.3753, 0.0773]], "relaxed_in": "r²SCAN+U (U = 2.3 eV on Co)", "starting_structure": "a measured one from the Crystallography Open Database"}, "values": {"conductivity_W_per_m_K": 5.5, "conductivity_by_axis_W_per_m_K": {"a": 4.8, "b": 4.9, "c": 6.9}, "isotopically_pure_conductivity_W_per_m_K": 5.5, "conductivity_in_100_nm_grains_W_per_m_K": 4.0, "conductivity_by_axis_within_one_100_nm_grain_W_per_m_K": {"a": 3.3, "b": 3.6, "c": 5.2}, "frequency_below_which_heat_is_carried_in_100_nm_grains_cm-1": {"50%": 85, "90%": 236}, "percent_of_heat_by_the_lowest_three_branches_in_100_nm_grains": 49, "lattice_thermal_diffusivity_mm2_per_s": 2.0, "isochoric_heat_capacity_MJ_per_m3_K": 2.75, "heat_carriers": {"median_free_path_nm": 34, "median_speed_km_per_s": 3.2, "median_lifetime_ps": 8.3, "percent_of_heat_capacity_that_carries_half_the_heat": 0.75}, "frequency_below_which_heat_is_carried_cm-1": {"50%": 68, "90%": 191}, "percent_of_heat_by_frequency_cm-1": {"0 to 50": 30, "50 to 100": 42, "100 to 150": 13, "150 to 200": 7, "200 to 250": 3, "250 to 300": 2, "over 300": 5}, "percent_of_heat_by_branch": {"1": 23, "2": 20, "3": 18, "4": 5, "5": 8, "6": 3, "7 to 108": 23}, "modes_that_carry_the_most_heat": [{"branch": 3, "at": "q = (0, 0, 1/7)", "equivalent_wavevectors": 2, "frequency_cm-1": 65, "speed_km_per_s": 6.3, "lifetime_ps": 16, "percent_of_heat": 3.7}, {"branch": 3, "at": "q = (1/3, 0, 0)", "equivalent_wavevectors": 2, "frequency_cm-1": 50, "speed_km_per_s": 5.8, "lifetime_ps": 22, "percent_of_heat": 3.6}, {"branch": 1, "at": "q = (1/3, 1/7, 0)", "equivalent_wavevectors": 4, "frequency_cm-1": 35, "speed_km_per_s": 3.0, "lifetime_ps": 46, "percent_of_heat": 3.5}, {"branch": 1, "at": "q = (1/3, 0, 1/7)", "equivalent_wavevectors": 4, "frequency_cm-1": 41, "speed_km_per_s": 3.2, "lifetime_ps": 35, "percent_of_heat": 3.3}, {"branch": 2, "at": "q = (1/3, 0, 0)", "equivalent_wavevectors": 2, "frequency_cm-1": 32, "speed_km_per_s": 3.9, "lifetime_ps": 37, "percent_of_heat": 2.9}, {"branch": 2, "at": "q = (0, 1/7, 0)", "equivalent_wavevectors": 2, "frequency_cm-1": 30, "speed_km_per_s": 3.6, "lifetime_ps": 45, "percent_of_heat": 2.9}, {"branch": 1, "at": "q = (1/3, 1/7, 1/7)", "equivalent_wavevectors": 8, "frequency_cm-1": 49, "speed_km_per_s": 3.2, "lifetime_ps": 17, "percent_of_heat": 2.8}, {"branch": 5, "at": "q = (1/3, 0, 1/7)", "equivalent_wavevectors": 4, "frequency_cm-1": 85, "speed_km_per_s": 5.9, "lifetime_ps": 8.3, "percent_of_heat": 2.7}], "heat_capacity_weighted_anharmonic_linewidth_percent_of_frequency": 2.0, "cubic_forces_at_classical_thermal_displacements_percent_of_harmonic": 15, "four_phonon_percent_of_heat_carrying_phonons_scattering": 4, "tunnelling_percent_of_conductivity": 12}, "ground_state": {"method": "r²SCAN+U", "program": "dft", "energy_above_hull_meV_per_atom": 0, "magnetic_order": "ferromagnetic", "kind_of_order_is_decided_in_this_method": false}, "notes_on_the_results": {"notes": ["Those differ slightly, which adds to the error of any difference between the runs, and can by itself fail a check.", "The conductivity would be 4% higher without four-phonon scattering, and unchanged in the relaxation-time approximation.", "Our own correction for the longest sound waves, which phono3py's mesh samples poorly, gives 16% of the conductivity.", "The grains' walls are taken to scatter every phonon. The conductivity in grains includes 0.65 W/(m K) of tunnelling, which was calculated again with the walls' scattering added to the modes' widths. The values by axis within one grain include tunnelling.", "Tunnelling isn't calculated again for the mean values without four-phonon scattering and with one isotope of each element, but is held at 0.64 W/(m K).", "By the fitted force constants, the lowest optical mode at Γ is 76 cm⁻¹, moving the atoms mostly along b, with 76% of its kinetic energy on Nb and 24% on O (12% on O3); and the lowest mode of the waves that double the cell, at q = (1/2, 0, 0), is 42 cm⁻¹, moving the atoms mostly along b, with 57% of its kinetic energy on Nb, 27% on O and 16% on Co. A mode can be low because its atoms are heavy, so these shares needn't show which atom is held most loosely.", "A separate calculation of its harmonic spectrum, by frozen waves, found no imaginary mode at its own wavevectors.", "The remaining notes are on the crystal's structure and ground state.", "The magnetic order is undecided, since the lowest states are too close to rank with confidence.", "The gap depends on the order: in r²SCAN+U and on the same k-points, another state, with opposed spins and no net moment, has a gap that is 0.14 eV wider."]}, "run_times": {"this_property": ["Drawing of randomly displaced supercells: 3 s on 4 vCPUs (AMD EPYC).", "r²SCAN+U single point, with its SCF unconverged, 13 runs (spin-polarised): from 9.1 min (108 atoms, 4 k-points) to 51 min (144 atoms, 6 k-points) on 16 vCPUs (AMD EPYC), summing to 6.1 h.", "r²SCAN+U single point, 13 runs (spin-polarised): from 15 min (108 atoms, 4 k-points) to 92 min (180 atoms, 3 k-points) on 32 vCPUs, summing to 10 h.", "r²SCAN+U single point, 31 runs (spin-polarised): from 87 s (144 atoms, 2 k-points) to 20 min (180 atoms, 6 k-points) on 16 vCPUs (AMD EPYC), summing to 3.2 h.", "PBEsol+U single point, 2 runs (36 atoms, 24 k-points, spin-polarised): 39 s each on 4 vCPUs.", "PBEsol+U single point (36 atoms, 100 k-points, spin-polarised): 19 s on 16 vCPUs (AMD EPYC).", "PBEsol+U search for the lowest filling of the orbitals (36 atoms, 9 k-points, spin-polarised, light settings): 5.8 min on 4 vCPUs (AMD EPYC).", "PBEsol+U relaxation (36 atoms, 24 k-points, spin-polarised, 7 steps): 22 s on 16 vCPUs (AMD EPYC).", "PBEsol+U single point with band energies, 3 runs (36 atoms, 100 k-points, spin-polarised): from 34 s (bands at 49 k-points) to 3.0 min (bands at 7 k-points) on 16 vCPUs, summing to 4.1 min.", "PBEsol+U DFPT permittivity and Born charges with their ground state (36 atoms, 40 k-points, 160-point k-mesh for the field's response in a reduced basis, spin-polarised): 11 min on 16 vCPUs (AMD EPYC).", "phono3py and FourPhonon, phonon Boltzmann transport with three-phonon scattering and randomly sampled four-phonon processes, after a fit of force constants to given forces (36 atoms, 147 three-phonon q-points): 9.2 min on 16 vCPUs (AMD EPYC).", "Together these used 487 vCPU-hours."]}}